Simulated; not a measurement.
{"formula": "Bi12GeO20", "space_group": "I23", "property": "core-level binding energy in X-ray photoemission", "of": {"line": "Bi 4f7/2"}, "method": {"name": "HSE06 without the valence electrons' spin–orbit coupling, with a core electron taken out of one atom in a supercell of 33 atoms, and the valence electrons relaxed (ΔSCF)", "program": "dft", "known_error": "In our tests without moments, this calculation in HSE06 put 15 measured lines of elements past Ti too low by 0.4 to 2.8 eV, so only differences between one element's crystals should be set against measurements."}, "notes": ["The hole leaves the supercell charged. The DFT code adds 0.45 eV for its periodic images, with the electrons' permittivity of 5.7 that it gives in r²SCAN.", "Counted from the valence band's top, an energy tells as much of that top as of the atom's charge, and a spectrum that is counted from the Fermi level would lie higher.", "The energies are the calculation's own, with no measured line to set their scale. In the supercell, the DFT code's search for a lower state of the electrons was off. Satellites, vibrations and surfaces are left out.", "The remaining notes are on the crystal's structure and ground state.", "With spin–orbit coupling a gap in r²SCAN is usually too narrow, so it needn't be nearer the real one than the gap without."], "caution": "The crystal's structure or ground state is in some doubt; see the notes after the results.", "structure": {"cell": {"a": 10.191}, "sites": [["Bi", "24f", 0.0165, 0.1762, 0.6813], ["Ge", "2a", 0, 0, 0], ["O", "8c", 0.1003, 0.1003, 0.1003], ["O", "8c", 0.3049, 0.3049, 0.3049], ["O", "24f", 0.0127, 0.3663, 0.2515]], "relaxed_in": "r²SCAN", "starting_structure": "a measured one from the Crystallography Open Database"}, "values": {"binding_energy_from_the_valence_band_top_eV": 155.3, "counted_from": "the valence band's top"}, "ground_state": {"method": "r²SCAN", "program": "dft", "energy_above_hull_meV_per_atom": 0, "magnetic_order": "none"}, "notes_on_the_results": {"notes": ["The same calculation in plain r²SCAN gives 157.01 eV. Part of that difference is the core's own, and alike in all of the element's crystals.", "The remaining notes are on the crystal's structure and ground state.", "The ground state's band edges weren't searched for again with spin–orbit coupling, so its gap with that may be too wide.", "Without spin–orbit coupling, a wide gap in r²SCAN of an oxide of Bi is typically within about 10% of the measured edge of absorption."]}, "run_times": {"this_property": ["HSE06 single point (33 atoms, 2×2×2 k-mesh): 41 s on 16 vCPUs (AMD EPYC).", "r²SCAN DFPT permittivity and Born charges with their ground state (33 atoms, 32 k-points, 160-point k-mesh for the field's response in a reduced basis): 8.1 min on 16 vCPUs (AMD EPYC).", "pydefect, image-charge correction: 2 s on 4 vCPUs (Intel Xeon).", "HSE06 ΔSCF core-level binding energy from a ground state and a spin-polarised core-hole run (33 atoms, 2×2×2 k-mesh): 7.1 min on 16 vCPUs (AMD EPYC).", "r²SCAN single point (33 atoms, 2×2×2 k-mesh): 5 s on 4 vCPUs (AMD EPYC).", "r²SCAN ΔSCF core-level binding energy from a ground state and a spin-polarised core-hole run (33 atoms, 2×2×2 k-mesh): 19 s on 16 vCPUs (AMD EPYC).", "Together these used 4.3 vCPU-hours."]}}